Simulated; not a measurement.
{"formula": "Gd3Mg3HgIn2", "space_group": "P-62m", "property": "relaxed structure and formation energy", "method": {"name": "r²SCAN", "program": "our DFT code", "known_error": "On alloys and other crystals with few anions or none in our tests, it missed measured formation enthalpies by 0.05 eV per atom and volumes by 1.5% on average. Its competing phases and elements may have used any of our builds. Put on one zero, their energies agreed within 0.13 meV per atom in nine of ten, but about one magnetic run in fifty ended in another state."}, "notes": ["A learned potential took the relaxation's first steps, and DFT finished it. No distortion of lower symmetry was looked for, except any that an order of spins or orbitals brings, so the crystal may be unstable against one.", "The values with spin–orbit coupling rest on a further run, with no atom moved and the spins started along c. All the others leave it out. In our tests on six compounds, our DFT code and VASP differed by 0.01 eV per atom on average in the coupling's effect on the formation energy.", "The hull is built from a list of measured and predicted phases of these elements, in the same method. Most of those were relaxed by a learned potential and then loosely by DFT, which in a few left the potential's cell as it was.", "The states at the Fermi level are averaged over about 0.1 eV.", "Our list of phases has no other structure of this formula, so none was compared.", "r²SCAN can choose the wrong magnetic order in a metal."], "caution": "Some of these results are doubtful; see the notes after them.", "values": {"formation_energy_eV_per_atom": -0.491, "energy_above_hull_meV_per_atom": 0, "cohesive_energy_eV_per_atom": 2.99, "band_gap_eV": 0.0, "states_at_fermi_level_per_eV_per_atom": 0.41, "unenhanced_sommerfeld_coefficient_mJ_per_K2_per_mol_of_atoms": 0.97, "density_g_per_cm3": 7.06, "volume_Å3_per_atom": 25.48, "magnetic_order": "antiferromagnetic", "kind_of_order_is_decided_in_this_method": false, "net_moment_μB_per_formula_unit": 0.0, "formation_energy_with_spin_orbit_eV_per_atom": -0.513, "band_gap_with_spin_orbit_eV": 0.0, "states_at_fermi_level_with_spin_orbit_per_eV_per_atom": 0.41, "dimensions_of_bonding": 3, "is_polar": false, "nearest_neighbours_Å": {"Mg–Hg": 2.94, "Mg–In": 2.94, "Gd–Hg": 3.16}, "neighbours": {"Gd": "1 Hg at 3.16 Å, 4 In at 3.24 Å, 6 Mg (2 at 3.48 and 4 at 3.60 Å) and 4 Gd at 3.92 Å", "Mg": "2 Hg at 2.94 Å, 2 In at 2.94 Å, 2 Mg at 3.12 Å and 6 Gd (2 at 3.48 and 4 at 3.60 Å)", "Hg": "6 Mg at 2.94 Å and 3 Gd at 3.16 Å", "In": "3 Mg at 2.94 Å and 6 Gd at 3.24 Å"}, "lowest_mixture_of_other_formulas": [{"formula": "GdMgIn", "space_group": "P-62m", "share_of_atoms": 0.667, "formation_energy_eV_per_atom": -0.485, "structure_is_from": "the Materials Project"}, {"formula": "GdMgHg", "space_group": "P-62m", "share_of_atoms": 0.333, "formation_energy_eV_per_atom": -0.449, "structure_is_from": "Alexandria"}], "energy_above_that_mixture_meV_per_atom": -18}, "structure": {"cell": {"a": 7.554, "c": 4.639}, "sites": [["Gd", "3f", 0.4186, 0, 0], ["Mg", "3g", 0.7614, 0, 0.5], ["Hg", "1a", 0, 0, 0], ["In", "2d", "1/3", "2/3", 0.5]], "relaxed_in": "r²SCAN", "before_relaxation": {"source": "a calculated one from the Open Quantum Materials Database", "space_group": "P-62m", "cell": {"a": 7.552, "c": 4.646}, "sites": [["Gd", "3f", 0.4188, 0, 0], ["Mg", "3g", 0.7602, 0, 0.5], ["Hg", "1a", 0, 0, 0], ["In", "2d", "1/3", "2/3", 0.5]]}}, "notes_on_the_results": {"notes": ["The formation energy is relative to ferromagnetic hcp Gd, hcp Mg, solid Hg and tetragonal In.", "The relaxed crystal is itself among the listed phases, one from OQMD.", "The magnetic order is undecided, since the lowest states are too close to rank with confidence.", "In its magnetic order, a distortion shifts atoms by up to 0.01 Å, which is averaged out in the structure that is given."]}, "run_times": {"relaxation_and_ground_state": ["The learned potential PET-OMat, first guess at the structure, which DFT may not use (9 atoms): 8 s on 4 vCPUs (AMD EPYC).", "Our DFT code, r²SCAN single point, 6 runs (spin-polarised): from 13 s (9 atoms, 45 k-points) to 33 s (9 atoms, 539 k-points) on 4 vCPUs (AMD EPYC), summing to 1.9 min.", "Our DFT code, r²SCAN single point, 8 runs (spin-polarised): from 17 s (18 atoms, 144 k-points, light settings) to 82 s (18 atoms, 264 k-points) on 16 vCPUs, summing to 5.2 min.", "Our DFT code, r²SCAN relaxation, 3 runs (spin-polarised, 4 steps): from 28 s (9 atoms, 200 k-points) to 63 s (18 atoms, 264 k-points) on 16 vCPUs, summing to 2.0 min.", "Our DFT code, r²SCAN single point with band energies (18 atoms, 264 k-points, bands at 153 k-points, spin-polarised): 86 s on 16 vCPUs (AMD EPYC).", "Our DFT code, r²SCAN single point with density of states (18 atoms, 48 k-points, 384-point k-mesh for the density of states, spin-polarised): 52 s on 16 vCPUs (Intel Xeon).", "Our DFT code, r²SCAN+SOC single point with density of states (18 atoms, 48 k-points, 384-point k-mesh for the density of states): 4.0 min on 16 vCPUs (Intel Xeon).", "Together these used 3.7 vCPU-hours."]}}